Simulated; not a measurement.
{"formula": "La2(SO4)3", "space_group": "C2/c", "property": "refractive index and optical absorption", "method": {"name": "r²SCAN by independent particles, moved to HSE06's gap, without excitons, local fields, phonons or spin–orbit coupling", "program": "dft", "known_error": "In our tests on 54 crystals with direct gaps over 1.2 eV, it missed the refractive index measured below the gap by 3% on average, while Abbe numbers were about a quarter too high, and absorption near the edge was often only half the measured."}, "notes": ["r²SCAN misplaces the f levels of La, so the transitions from or to them are unreliable.", "The onsets share the error of HSE06's gap. In our tests on 19 crystals other than halides to which it gave over 6 eV, HSE06 missed the measured gap, mostly an edge of absorption, by 0.65 eV on average, and was usually too narrow.", "Coordinates of k are in the reciprocal axes of the conventional cell.", "The remaining notes are on the crystal's structure and ground state.", "The gap in r²SCAN is typically 20 to 30% too narrow, by our tests."], "caution": "The crystal's structure or ground state is in some doubt; see the notes after the results.", "values": {"refractive_index_at_long_wavelengths": 1.61, "electronic_permittivity": 2.6, "refractive_index_at_589_nm": 1.62, "refractive_index_at_589_nm_by_polarisation": {"perpendicular to the ab plane": 1.61, "along b": 1.62, "along a": 1.63}, "birefringence_at_long_wavelengths": 0.024, "birefringence_at_589_nm": 0.025, "abbe_number": 78, "onset_of_direct_absorption_at_1_per_μm_eV": 7.59, "onset_above_band_gap_eV": 0.18, "onset_of_direct_absorption_at_10_per_μm_eV": 7.68, "direct_absorption_at_589_nm_per_μm": 0, "efficiency_of_an_ideal_solar_cell_0.5_μm_thick_by_direct_absorption_percent": 0.0}, "structure": {"cell": {"a": 21.869, "b": 6.804, "c": 7.08, "beta": 107.32}, "sites": [["La", "8f", 0.1316, 0.1497, 0.1309], ["S", "4e", 0, 0.1637, 0.25], ["S", "8f", 0.1837, 0.3131, 0.6792], ["O", "8f", 0.0218, 0.2818, 0.1092], ["O", "8f", 0.0554, 0.0353, 0.3526], ["O", "8f", 0.1482, 0.4978, 0.6266], ["O", "8f", 0.1532, 0.1897, 0.8024], ["O", "8f", 0.1776, 0.193, 0.4997], ["O", "8f", 0.2494, 0.1505, 0.2117]], "relaxed_in": "r²SCAN", "starting_structure": "a guess, made by putting other elements into another crystal's structure, and relaxing or resizing it with learned potentials"}, "ground_state": {"method": "r²SCAN", "program": "dft", "energy_above_hull_meV_per_atom": 0, "magnetic_order": "none"}, "notes_on_the_results": {"notes": ["Every transition is moved up by 2.30 eV, which makes the least direct gap 7.45 eV, as in HSE06. The band gap in HSE06 is 7.41 eV, and without phonons nothing is absorbed between the two.", "The transition across r²SCAN's least direct gap, at the zone-boundary point k = (1, 0, 0), is weak: its Kane energy 2|p|²/m is 0.01 eV, as a mean over polarisations. That is summed over the 2 transitions within about 0.03 eV of the lowest. The first transition at that point whose mean Kane energy is 1 eV or more lies 2.06 eV higher.", "The polarisations' onsets lie close together: their spread, from where one reaches 1 per μm to where all do, is 0.03 eV.", "Up to 14 eV, the mean ε₂, smoothed, has peaks of 1.2 at 8.0 eV, 2.3 at 9.8 eV and 3.8 at 13.2 eV.", "The remaining notes are on the crystal's structure and ground state.", "Learned potentials relaxed some other structures of this formula and put them higher, and DFT didn't calculate them, so one may still be lower."]}, "run_times": {"this_property": ["HSE06 single point with band energies, 2 runs (34 atoms, 15 k-points): 28 s (bands at 1 k-point) and 49 s (bands at 6 k-points) on 16 vCPUs (AMD EPYC).", "r²SCAN single point with independent-particle optics, 2 runs (34 atoms, 32 k-points): 19 s (1 k-point for the optics, 114 empty bands) and 6.0 min (154 empty bands) on 16 vCPUs (AMD EPYC).", "Together these used 2.0 vCPU-hours."]}}